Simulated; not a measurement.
{"formula": "Ba8RhAu2Zn", "space_group": "P2/m", "property": "Bader charges", "method": {"name": "r²SCAN, with Bader's analysis of the density", "program": "our DFT code", "known_error": "In our tests on over 100 crystals, our DFT code's and VASP's mean charges of an element differed by 0.01 e in the median, and by about 0.3 e at most, in perchlorates, where our DFT code's match a calculation with all the electrons."}, "notes": ["Sites are numbered by element in the order of the structure's list, and are given only where an element's atoms differ by 0.05 e or more.", "A Bader charge is not an oxidation state: in a salt it's usually smaller, and in an alloy it also counts how the atoms share the space.", "Our own script averages the atoms' charges, and gives any maximum of the density on a bond between two like atoms of a non-metal or metalloid to those atoms.", "The values leave out spin–orbit coupling."], "caution": "Some of these results are doubtful; see the notes after them.", "structure": {"cell": {"a": 7.654, "b": 9.739, "c": 7.723, "beta": 90.78}, "sites": [["Ba", "2m", 0.2737, 0, 0.7027], ["Ba", "2n", 0.2931, 0.5, 0.6839], ["Ba", "4o", 0.2049, 0.2277, 0.1842], ["Rh", "1a", 0, 0, 0], ["Au", "2l", 0.5, 0.2453, 0.5], ["Zn", "1b", 0, 0.5, 0]], "relaxed_in": "r²SCAN", "starting_structure": "a calculated one from the Alexandria database"}, "values": {"mean_charges_e": null}, "ground_state": {"method": "r²SCAN", "program": "our DFT code", "energy_above_hull_meV_per_atom": 44, "magnetic_order": "antiferromagnetic"}, "notes_on_the_results": {"notes": ["A run for this analysis departs from the ground state's: a moment differs by 0.17 μB. So one of the two isn't converged, or they are in different states. For that reason its figures, which follow, don't count as the crystal's values.", "Bader charges, in e, as each element's mean: Ba +0.89, Rh −2.06, Au −1.70 and Zn −1.69.", "Where an element's atoms differ, their charges by site are: Ba1 +0.85, Ba2 +0.98 and Ba3 +0.87.", "The atoms' regions have mean volumes, in Å³, of: Ba 44.7, Rh 48.0, Au 54.6 and Zn 60.8.", "The remaining notes are on the crystal's structure and ground state.", "DFT often gives a metal weak moments that the real one lacks, so this one's may not be real."]}, "run_times": {"this_property": ["Our DFT code, r²SCAN single point with Bader charges, 2 runs (24 atoms, 96 k-points, spin-polarised): 6.3 to 21 min each on 16 vCPUs (Intel Xeon)."]}}